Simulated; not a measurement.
{"formula": "Ce2AsON", "space_group": "P3m1", "property": "orbital make-up of the electronic states", "method": {"name": "r²SCAN, with Löwdin's projections of the states", "program": "our DFT code", "known_error": "In our tests on 61 crystals, our DFT code and VASP agreed within 0.05 eV on a centre and 1 point on a share nine times in ten, but another choice of orbitals often changes a share by 10 to 60% of itself, and typically moves a centre by 0.1 eV, or by 0.3 for an early metal's d and 0.7 for a metal's p."}, "notes": ["Our DFT code projects the states on free atoms' orbitals, made orthogonal by Löwdin's method, and our own script averages over energy, so counts and shares are approximate.", "A shell's centre is the mean energy of the middle 80% of its filled states, over all its element's atoms, and its marks are the means around their 10% and 90% points. Its count includes its share of the bonds, so a formally empty shell has one too.", "What a shell has below the lowest energy that is counted, as in the 2s bands of N, O and F, is left out, so its count can be short.", "Energies are from the valence-band top, and states are counted down to −12 eV, or −17 for As 4s. A shell may have gaps between its marks, so its centre is a mean and needn't be a level. Weight in a distant band can pull a mark far out, and the centre too.", "The shares of the highest filled and the lowest empty state are means over any states that are degenerate with them. Those within 0.3 eV can differ, since a flatter band nearby can outweigh that state.", "The rest of the states lies in shells that aren't named, such as most elements' outer s, or in no orbital, as between the atoms. Most metals' empty p shells aren't projected on, so their neighbours' counts and shares take in part of that weight.", "The d shell of Ce is wide enough to take in part of the neighbours' states, so its weight in the filled states can be too high.", "These states are calculated without spin–orbit coupling, which would split Ce 4f."], "values": {"filled_shells": {"Ce 5d": {"electrons_per_atom": 1.8, "centre_eV": -3.02, "lower_mark_eV": -6.9, "upper_mark_eV": -0.9}, "Ce 4f": {"electrons_per_atom": 1.0, "centre_eV": -1.25, "lower_mark_eV": -3.4, "upper_mark_eV": -0.3}, "As 4s": {"electrons_per_atom": 1.5, "centre_eV": -9.4, "lower_mark_eV": -9.6, "upper_mark_eV": -8.8}, "As 4p": {"electrons_per_atom": 3.6, "centre_eV": -1.17, "lower_mark_eV": -2.7, "upper_mark_eV": -0.4}, "O 2p": {"electrons_per_atom": 4.6, "centre_eV": -4.17, "lower_mark_eV": -4.7, "upper_mark_eV": -2.9}, "N 2p": {"electrons_per_atom": 3.7, "centre_eV": -2.28, "lower_mark_eV": -3.2, "upper_mark_eV": -1.1}}, "shares_within_0.3_eV_of_the_valence_band_top_percent": {"As 4p": 43, "Ce 4f": 42, "Ce 5d": 11, "N 2p": 2, "O 2p": 1, "the rest": 1}, "shares_within_0.3_eV_of_the_conduction_band_bottom_percent": {"Ce 4f": 94, "Ce 5d": 5, "the rest": 1}, "shares_of_the_highest_filled_state_percent": {"Ce 4f": 57, "As 4p": 36, "Ce 5d": 4, "N 2p": 1, "O 2p": 1, "the rest": 1}, "shares_of_the_lowest_empty_state_percent": {"Ce 4f": 85, "Ce 5d": 7, "As 4s": 1, "N 2p": 1, "the rest": 5}}, "structure": {"cell": {"a": 3.939, "c": 6.884}, "sites": [["Ce", "1a", 0, 0, 0], ["Ce", "1b", "1/3", "2/3", 0.4242], ["As", "1c", "2/3", "1/3", 0.7096], ["O", "1a", 0, 0, 0.3422], ["N", "1b", "1/3", "2/3", 0.0954]], "relaxed_in": "r²SCAN", "starting_structure": "a calculated one, made by putting other elements into a structure from the Materials Project or the Crystallography Open Database and relaxing it with the learned potential PET-OMat"}, "ground_state": {"method": "r²SCAN", "program": "our DFT code", "energy_above_hull_meV_per_atom": 0, "magnetic_order": "none"}, "notes_on_the_results": {"notes": ["The remaining notes are on the crystal's structure and ground state.", "At its size, the gap in r²SCAN is typically 20 to 40% too narrow, by our tests, and can be under half the real one."]}, "run_times": {"this_property": ["Our DFT code, r²SCAN single point with density of states (5 atoms, 405 k-points, 2,048-point k-mesh for the density of states): 33 s on 4 vCPUs (AMD EPYC)."]}}